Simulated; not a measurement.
{"formula": "WSe2", "space_group": "P6_3/mmc", "property": "self-trapping of a carrier as a small polaron", "of": {"carrier": "hole"}, "method": {"name": "r²SCAN+rVV10 supercell at one k-point, searched from several distortions in PBEsol, with the carrier's self-interaction avoided by taking its energy from an orbital of the distorted, neutral cell and its forces from a run with a twentieth of it", "program": "VASP 6.6.1, with our DFT code for the permittivities", "known_error": "In 34 cases in oxides and halides, of which only three were free holes, it agreed with measurement on whether a carrier traps itself."}, "notes": ["A starting distortion around a single atom was calculated for W and Se.", "The values leave out spin–orbit coupling.", "The remaining notes are on the crystal's structure and ground state.", "The gap in r²SCAN+rVV10 is typically 20 to 30% too narrow, by our tests."], "structure": {"cell": {"a": 3.3, "c": 13.149}, "sites": [["W", "2c", "1/3", "2/3", 0.25], ["Se", "4f", "1/3", "2/3", 0.6233]], "relaxed_in": "r²SCAN+rVV10", "starting_structure": "a measured one from the Crystallography Open Database"}, "values": {"trapping_energy_eV": 0.0}, "ground_state": {"method": "r²SCAN+rVV10", "program": "our DFT code", "energy_above_hull_meV_per_atom": 0, "magnetic_order": "none"}, "notes_on_the_results": {"notes": ["The supercell has 54 atoms, and its images lie 9.9 Å apart. In that cell, at one mean-value k-point, away from Γ, VASP relaxed five starting distortions with PBEsol, in which none bound the hole, and then the likeliest of them with r²SCAN+rVV10. In r²SCAN+rVV10, at that k-point, the undistorted cell's highest filled orbital is 75% on W and 25% on Se, counting only what lies within spheres about the atoms.", "No self-trapped hole was found. From the likeliest starting structure it spread too far to count as localised in both functionals, even when the forces that it exerts on the atoms were artificially increased. So the trapping energy is given as 0. A large polaron, wider than the cell, isn't ruled out."]}, "run_times": {"this_property": ["Our DFT code, r²SCAN single point, 2 runs (6 atoms): 4 s (363 k-points) and 6 s (98 k-points) on 4 vCPUs.", "Our DFT code, r²SCAN single point with band energies, 2 runs (6 atoms, 98 k-points): 4 s (bands at 27 k-points) and 9 s (bands at 70 k-points) on 4 vCPUs.", "Our DFT code, r²SCAN DFPT Γ-point phonons, permittivity and Born charges with their ground state (6 atoms, 128 k-points, 128-point k-mesh for the density and further k-points of its own for the field's response): 44 s on 4 vCPUs (AMD EPYC 9R45)."]}}